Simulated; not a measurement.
{"material": "amorphous Ta₅₈Mg₂₄Al₁₀Si₈ oxide", "family": "amorphous high-κ oxides", "design": {"base": "Ta", "second": "Al", "second_percent": 10, "third": "Si", "third_percent": 8, "fourth": "Mg", "fourth_percent": 24, "nitrogen": 0}, "nominal_atomic_percent": {"Al": 3.33, "Mg": 8.0, "O": 66.67, "Si": 2.67, "Ta": 19.33}, "method": "One cell of this glass, which learned potentials quenched from the melt and DFT then relaxed. One cell's values scatter about the glass's. Springs kept the hot anions from pairing. So fast a quench leaves more disorder than a real glass has, and the composition may really crystallise or unmix. VASP then calculated the cells in r²SCAN+rVV10 at one k-point, without spin. A cell counts as relaxed if no force is over 0.15 eV/Å. A learned potential proposes how the ions follow a strain or a field, and directions in which it slides are pinned. That can leave one cell's modulus a fifth too high. The moduli are Voigt's averages, an upper bound. Neighbours are counted within 1.32 times the cation's usual distance to its three nearest anions, and their means are over the cations. The mean bond length averages each kind of bond's median. The formation energy is from the elements' crystals and molecules, whose runs had their own cutoff and k-meshes, with no correction. The electrons' responses are plain r²SCAN's. The spectrum is of independent electrons on a finer mesh, with the empty bands raised by HSE06's shift. Tauc's line is fitted where α is 30,000 to 200,000 per cm, and no gap is given where it ends well below the cells' lowest transitions. The index is at 633 nm, from ε∞ in a finite field, with that spectrum's dispersion.", "check_against_measurements": {"summary": "Against measurements on dense films and bulk glasses of oxides and oxynitrides, this method's mean error, and its root-mean-square error in a change, were: density 1% low and 5% (45 cases); Young's modulus 18% low and 21% (29 cases); index 1% high and 3% (34 cases); dielectric constant κ 3% low and 37% (76 cases); Tauc gap 13% low and 23% (31 cases, and 1 with no value). Over amorphous materials of all sorts, they were 1% high and 2% for 50 bond lengths, and 1% high and 13% for 53 coordination numbers. No formation energy or thermal conductivity was compared.", "properties": {"density": {"bar": "met", "least_change_taken_as_resolved": "12%"}, "Young's modulus": {"bar": "missed, with an error in a change of 21% (23% among films), against a bar of 11% and 64% for predicting no change", "least_change_taken_as_resolved": "26%"}, "refractive index": {"bar": "missed, with an error in a change of 4.1% among films, against a bar of 3.5% and 19% for predicting no change", "least_change_taken_as_resolved": "7%"}, "dielectric constant κ": {"bar": "missed, with an error in a change of 37% (45% among films), against a bar of 15% and 90% for predicting no change", "least_change_taken_as_resolved": "57%"}, "Tauc gap": {"bar": "missed, with an error in a change of 23%, against a bar of 9% and 39% for predicting no change", "least_change_taken_as_resolved": "26%"}, "mean bond length": {"bar": "missed, with an error in a change of 2.7% among films, against a bar of 2% and 22% for predicting no change", "least_change_taken_as_resolved": "4%"}, "mean coordination number": {"bar": "missed, with an error in a change of 13% (15% among films), against a bar of 10% and 69% for predicting no change", "least_change_taken_as_resolved": "17%"}}}, "atoms_in_the_cell": {"Al": 4, "Mg": 8, "O": 68, "Si": 2, "Ta": 20}, "density_g_per_cm3": 6.568, "youngs_modulus_gpa": 96.633, "mean_coordination": 5.412, "mean_bond_length_angstrom": 1.959, "formation_energy_ev_per_atom": -3.055, "static_dielectric_constant": 14.278, "refractive_index": 1.969, "tauc_gap_ev": 4.961, "bulk_modulus_gpa": 72.618, "shear_modulus_gpa": 37.8, "electronic_dielectric_constant": 3.745, "hse06_gap_between_levels_at_gamma_ev": 4.627, "failures": [], "structure_from_the_learned_potential": {"cubic_cell_side_angstrom": 10.928, "positions_angstrom": {"Al": [[9.432, 4.371, 8.56], [7.526, 2.242, 7.22], [6.552, 6.813, 5.437], [9.705, 4.615, 2.079]], "Mg": [[9.187, 8.667, 6.63], [1.525, 4.972, 1.243], [0.988, 1.756, 2.849], [5.236, 1.765, 2.336], [1.019, 8.798, 4.715], [9.155, 7.659, 9.184], [2.473, 6.386, 9.539], [1.775, 1.259, 8.003]], "O": [[4.514, 3.332, 1.31], [7.267, 0.943, 8.441], [3.874, 9.087, 0.198], [8.127, 0.244, 3.289], [4.626, 4.672, 8.49], [2.822, 4.727, 10.613], [5.033, 0.002, 4.095], [3.96, 2.336, 3.903], [9.468, 4.952, 3.894], [3.475, 4.045, 6.11], [2.03, 10.286, 8.012], [3.552, 1.324, 6.596], [6.184, 9.617, 1.479], [7.868, 7.84, 10.857], [0.014, 6.106, 2.121], [6.861, 1.404, 0.89], [6.617, 5.81, 4.013], [1.986, 2.198, 0.379], [8.798, 10.401, 0.76], [2.928, 2.582, 8.762], [1.635, 3.688, 2.766], [5.931, 2.633, 6.735], [3.879, 5.101, 3.529], [1.036, 4.491, 5.304], [4.793, 9.61, 7.356], [8.454, 5.858, 1.663], [7.31, 8.346, 3.179], [1.427, 5.592, 8.039], [10.529, 8.224, 10.547], [9.026, 1.877, 10.644], [7.16, 3.964, 10.85], [1.704, 2.025, 4.815], [6.37, 3.189, 3.11], [1.847, 7.624, 6.246], [1.856, 6.866, 0.499], [0.571, 0.68, 9.605], [7.57, 10.583, 6.184], [5.911, 10.222, 9.824], [5.466, 8.173, 5.096], [6.128, 6.102, 6.912], [8.24, 7.348, 5.387], [3.975, 7.175, 8.167], [1.316, 9.729, 0.487], [10.26, 1.666, 4.206], [0.331, 1.951, 6.972], [9.646, 8.26, 2.392], [10.741, 3.39, 9.209], [3.99, 8.686, 2.774], [10.098, 7.079, 7.459], [1.45, 8.668, 2.741], [10.139, 9.924, 5.271], [2.363, 0.278, 2.971], [4.291, 0.34, 1.125], [8.827, 3.059, 2.219], [10.645, 1.21, 1.486], [6.135, 6.442, 9.552], [8.857, 5.693, 9.591], [8.762, 2.1, 6.014], [10.787, 3.922, 0.82], [1.862, 8.193, 8.919], [2.638, 9.902, 5.475], [10.132, 9.503, 8.322], [7.606, 8.642, 8.061], [9.994, 4.479, 6.83], [5.236, 2.353, 9.687], [8.007, 3.309, 8.513], [5.849, 5.868, 1.238], [10.716, 7.18, 4.74]], "Si": [[5.128, 10.093, 0.293], [5.264, 6.151, 8.237]], "Ta": [[4.28, 3.103, 7.456], [5.562, 9.182, 3.571], [3.532, 3.059, 10.673], [7.089, 2.266, 10.098], [0.635, 9.667, 9.426], [9.154, 6.775, 3.792], [10.706, 2.971, 5.658], [8.932, 0.378, 4.985], [8.731, 1.339, 1.692], [0.479, 6.079, 6.615], [2.968, 8.737, 7.354], [2.735, 3.782, 4.283], [0.477, 7.771, 1.295], [6.515, 10.082, 7.964], [2.76, 9.823, 1.698], [8.079, 8.896, 1.42], [0.063, 2.304, 10.673], [3.246, 0.699, 4.866], [5.624, 4.79, 2.785], [7.347, 5.852, 0.005]]}}, "structure_relaxed_by_dft": {"cubic_cell_side_angstrom": 10.859, "positions_angstrom": {"Al": [[9.343, 4.37, 8.474], [7.458, 2.226, 7.151], [6.515, 6.73, 5.422], [9.684, 4.575, 2.053]], "Mg": [[9.135, 8.619, 6.587], [1.545, 5.018, 1.229], [1.189, 1.899, 2.589], [5.258, 1.72, 2.384], [0.973, 8.715, 4.679], [9.055, 7.628, 9.132], [2.464, 6.334, 9.48], [1.701, 1.268, 7.876]], "O": [[4.575, 3.35, 1.368], [7.292, 0.935, 8.387], [3.838, 9.082, 0.144], [8.055, 0.149, 3.236], [4.588, 4.595, 8.515], [2.795, 4.662, 10.569], [4.982, 10.852, 4.079], [3.983, 2.333, 3.95], [9.49, 4.818, 3.893], [3.421, 4.047, 6.185], [1.962, 10.218, 7.902], [3.368, 1.345, 6.561], [6.104, 9.585, 1.496], [7.808, 7.8, 10.83], [0.004, 6.067, 2.095], [6.847, 1.382, 0.913], [6.824, 5.756, 3.984], [1.992, 2.141, 0.512], [8.777, 10.345, 0.728], [2.859, 2.494, 8.815], [1.812, 3.826, 2.729], [5.824, 2.499, 6.712], [4.081, 5.072, 3.694], [1.039, 4.508, 5.25], [4.752, 9.586, 7.307], [8.383, 5.787, 1.708], [7.215, 8.283, 3.193], [1.414, 5.535, 8.001], [10.456, 8.155, 10.456], [8.998, 1.885, 10.582], [7.088, 3.93, 10.781], [1.659, 2.071, 4.664], [6.403, 3.088, 3.201], [1.833, 7.548, 6.169], [1.873, 6.878, 0.516], [0.585, 0.704, 9.506], [7.515, 10.509, 6.138], [5.924, 10.207, 9.765], [5.343, 8.013, 5.069], [6.086, 5.946, 6.861], [8.173, 7.323, 5.4], [3.945, 7.1, 8.077], [1.265, 9.705, 0.457], [10.133, 1.666, 4.076], [0.28, 1.995, 6.826], [9.532, 8.158, 2.407], [10.66, 3.405, 9.126], [3.913, 8.595, 2.721], [10.029, 7.054, 7.454], [1.383, 8.674, 2.716], [10.109, 9.868, 5.244], [2.376, 0.309, 2.924], [4.25, 0.407, 1.082], [8.744, 3.074, 2.143], [10.62, 1.203, 1.461], [6.083, 6.412, 9.498], [8.798, 5.661, 9.554], [8.655, 2.112, 5.909], [10.8, 3.873, 0.848], [1.854, 8.137, 8.851], [2.631, 9.813, 5.417], [10.013, 9.483, 8.264], [7.53, 8.544, 8.005], [9.88, 4.495, 6.742], [5.19, 2.282, 9.638], [7.924, 3.309, 8.436], [5.801, 5.866, 1.273], [10.595, 7.105, 4.722]], "Si": [[5.1, 10.087, 0.271], [5.22, 6.065, 8.187]], "Ta": [[4.207, 3.014, 7.491], [5.472, 9.08, 3.569], [3.539, 3.003, 10.689], [7.065, 2.217, 10.035], [0.622, 9.607, 9.334], [9.004, 6.644, 3.78], [10.575, 3.021, 5.503], [8.888, 0.375, 4.922], [8.726, 1.321, 1.725], [0.462, 6.056, 6.575], [2.951, 8.68, 7.27], [2.775, 3.81, 4.335], [0.431, 7.744, 1.286], [6.496, 10.028, 7.885], [2.732, 9.763, 1.65], [7.992, 8.888, 1.447], [0.082, 2.291, 10.564], [3.177, 0.702, 4.794], [5.712, 4.705, 2.802], [7.28, 5.82, 0.023]]}}, "run_times": ["melt and quench on the learned potential PET-MAD-S 1.6 (with VASP's single points, to correct its pressure), 6 runs (99 to 102 atoms): 6,257 to 7,816 s each on 4 vCPUs (AMD EPYC).", "r²SCAN+rVV10 relaxation in VASP, 6 runs (99 to 102 atoms): 350 to 1,030 s each on 16 vCPUs (AMD EPYC, Intel Xeon).", "r²SCAN response to a field in VASP, 4 runs (99 to 102 atoms): 1,308 to 3,914 s each on 16 vCPUs (AMD EPYC, Intel Xeon).", "r²SCAN+rVV10 force constants in VASP, 4 runs (99 to 102 atoms): 405 to 720 s each on 16 vCPUs (AMD EPYC, Intel Xeon).", "r²SCAN+rVV10 elastic constants in VASP, 5 runs (99 to 102 atoms): 676 to 1,273 s each on 16 vCPUs (AMD EPYC, Intel Xeon).", "HSE06 levels in VASP, 4 runs (99 to 102 atoms): 160 to 325 s each on 16 vCPUs (AMD EPYC, Intel Xeon).", "r²SCAN optical spectrum in VASP, 4 runs (99 to 102 atoms): 603 to 705 s each on 16 vCPUs (AMD EPYC).", "r²SCAN+rVV10 elastic constants in VASP, with no result: 643 s on 16 vCPUs (Intel Xeon)."]}